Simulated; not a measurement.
{"property": "adsorption energy", "adsorbate": "SiH2I2", "adsorbate_name": "diiodosilane", "adsorbate_formula": "H2I2Si", "surface": "bare cubic TaN(100), distorted", "series": ["Adsorption of the disubstituted silanes, SiH2X2, on bare cubic TaN(100), distorted, changing the group X"], "definition": "The energy of the slab with one adsorbate, less those of the relaxed clean slab and the free adsorbate, so that a negative one means binding. It has no zero-point, thermal or spin–orbit term.", "method": "Plane-wave PAW DFT, with a dipole correction and Gaussian smearing of 0.2 eV, extrapolated to none. r²SCAN+rVV10 relaxed the slabs at a cutoff of 570 eV with a Γ-centred 3×3 mesh. rev-vdW-DF2 and vdW-DF2 each relaxed the lowest structure and its references again, with no search of its own (so a looser form may be lower in it) and with the slab scaled to its own lattice, at 510 eV (570 for vdW-DF2). The free adsorbate is in a box, at Γ with 0.01 eV of smearing. The DFT code's cutoffs are the middle of a smooth edge, and its single points have its search for lower electronic states. The slab's runs have no spin.", "slab": "The slab was cut from the bulk crystal, with 3 atomic layers. The lowest is held at the bulk's places. The best arrangements from annealing with the learned potential PET-MAD-S were at most 0.01 eV lower in DFT. Its cell has 48 Ta and 48 N, and one adsorbate on one side, which is 0.65 per nm².", "search": "The learned potential PET-MAD with D3 and another learned potential proposed poses from 208 starts and 48 further moves. DFT took a few steps in 13 trials, and went on to relax 4. The search was for the whole molecule, and didn't look for its reactions, whose products may lie much lower. Starts were put in contact, so a barrier may lie between the gas and a structure here.", "known_errors": "Against 5 measured energies of small molecules on RuO₂, IrO₂ and TiN, r²SCAN+rVV10 failed our check. It missed them by 0.47 eV on average (41% of their mean), mostly binding too strongly. The other methods' errors in the energies were 31% in rev-vdW-DF2, 17% in vdW-DF2 and 36% in RPBE. None of those adsorbates had I or Si. Against the RPA on its own structures, on Cu, Ru, Mo and TiN, r²SCAN+rVV10 bound molecules more strongly by 0.42 eV on average (44%, in 38 cases), and atoms and radicals by 0.45 eV (12%, in 17). rev-vdW-DF2 did so by 21% and 13%. In 70 random cases, two searches that were at least as thorough as this one differed by over 0.05 eV in five (by up to 1.2 eV, or about 50%), and in a sixth only one of them found a minimum with the molecule whole. So a lower structure is missed in a few per cent or more. In 25 cases, 1.3 to 2 times the area moved the energy by 0.02 eV on average (1%), and 0.19 at most. On ten metallic faces two more held layers moved CO's and O's energies by 0.06 eV on average (2%), and by 0.13 at most. ", "notes": ["Real cubic TaN has vacancies. This perfect, thin slab distorts, which lifts one top N in four and lowers the energy by about 0.17 eV for each top Ta. That pattern is this cell's, not a measured one, and an adsorbate can change it.", "The energies here count from a higher, metastable form."], "doubts": ["Some of these results are doubtful; see the notes after them."], "adsorption_energy_eV": {"r²SCAN+rVV10": -2.71, "rev-vdW-DF2": -2.32, "vdW-DF2": null}, "why_null": {"vdW-DF2": "It didn't keep this form in that functional. It is split into H2ISi (bonded to the surface's N and Ta) and I (bonded to the surface's Ta). Within the adsorbate 1 I–Si bond opened."}, "agreement": "The 2 functionals agree on the sign. They span 0.39 eV, or 14% of r²SCAN+rVV10's value.", "lower_product_from_another_start": {"about": "So in r²SCAN+rVV10 the whole adsorbate is at best metastable. The barrier to this wasn't calculated and may be high, and other products may lie lower.", "binding": "It is split into H2ISi (bonded to the surface's Ta) and I (bonded to the surface's Ta). Within the adsorbate 1 I–Si bond opened.", "energy_from_the_same_zero_eV": {"r²SCAN+rVV10": -3.74, "rev-vdW-DF2": -3.41, "vdW-DF2": -2.99}}, "log10_of_the_desorption_rate_per_s": {"about": "Only an estimate, which takes the binding energy for the barrier. Its prefactor of 1e16 per second is assumed, and could be off by two or three powers of ten. Each 0.1 eV of error in the energy is about another, and r²SCAN+rVV10 mostly binds too strongly, so the true rate is probably higher, and may lie outside the range. A reaction may come first.", "150 °C": {"r²SCAN+rVV10": -16, "range_over_the_functionals": [-16, -12]}, "300 °C": {"r²SCAN+rVV10": -8, "range_over_the_functionals": [-8, -4]}}, "in_r²SCAN+rVV10": {"geometry": {"about": "A bond here is a distance within 0.4 Å of the sum of two covalent radii, or 0.3 Å with H.", "binding": "2 of its I are each bonded to 1 Ta of the surface; its Si is bonded to 1 N of the surface.", "bonds_to_the_surface": {"adsorbate I (which had bonds to 1 Si) to surface Ta (which had 5 N among its neighbours)": {"ang": [2.94, 2.96], "bond_index_ICOBI": [0.45, 0.42]}, "adsorbate Si (which had bonds to 2 H and 2 I) to surface N (which had bonds to 5 Ta)": {"ang": [1.75], "bond_index_ICOBI": [0.89]}}, "height_of_its_lowest_Si_over_the_outermost_N_ang": 2.06, "its_most_changed_bonds_free_and_adsorbed_ang": {"I–Si": [[2.435, 2.798], [2.435, 2.758]], "Si–H": [[1.475, 1.473], [1.475, 1.474]]}, "largest_move_in_the_slab_but_for_H_ang": {"N": 0.4}, "shortest_distance_to_its_periodic_images_ang": 9.07}, "parts_of_the_energy_eV": {"straining_the_slab": 0.64, "straining_the_adsorbate": 2.57, "joining_the_two_in_those_shapes": -5.92}, "rVV10's_term_within_the_whole_eV": -0.58, "bader_charges_e": {"net_on_the_adsorbate's_atoms": 0.16, "at_its_closest_bonds_before_and_after": {"adsorbate I (which had bonds to 1 Si)": [-0.59, -0.56], "surface Ta (which had 5 N among its neighbours)": [1.81, 1.76], "adsorbate Si (which had bonds to 2 H and 2 I)": [2.51, 2.66], "surface N (which had bonds to 5 Ta)": [-1.67, -1.98]}}, "dipole_of_the_free_adsorbate_debye": 0.78, "work_function_clean_and_covered_eV": [3.35, 3.64], "d_band_centre_of_the_clean_site_from_the_fermi_level_eV": {"Ta": 0.54}, "vibrations": {"about": "Harmonic and unscaled. The slab is fixed but for atoms bonded to the adsorbate (unless 6.5 or more times as heavy as their partner), so some modes are partly the slab's. The zero-point change is with all of it fixed. The adsorbed list has only modes with over 12% of their kinetic energy on the adsorbate, so it may lack the Si–N stretching against the surface, in which mostly the slab's lighter atom moves. Modes against the surface are rough, and those under 100 cm⁻¹ aren't listed.", "free_per_cm": [2261, 2242, 929, 792, 664, 497, 395, 326], "adsorbed_per_cm": [2264, 2220, 820, 796, 768, 760, 606, 279, 257, 193, 124, 122, 108, 101], "change_of_zero_point_energy_on_adsorption_eV": 0.02}, "other_relaxed_structures": [{"binding": "Its Si is bonded to 1 Ta of the surface; 2 of its I are each bonded to 1 Ta of the surface; 1 of its H is bonded to 1 Ta of the surface.", "closest_bonds": ["adsorbate Si (which had bonds to 2 H and 2 I) to surface Ta (which had 5 N among its neighbours), 2.44 Å", "adsorbate I (which had bonds to 1 Si) to surface Ta (which had 5 N among its neighbours), 2.91 Å"], "energy_from_the_same_zero_eV": -2.54}], "structure": {"about": "In Å, from the slab's nearest atom, with z along the outward normal.", "cell_ang": [[12.409, 0.0, 0.0], [0.0, 12.409, 0.0], [0.0, 0.0, 26.0]], "adsorbate": ["Si 0.01 -0.01 1.74", "H 0.83 0.96 2.48", "H -0.88 -0.96 2.44", "I -2.07 1.87 1.86", "I 2.06 -1.84 1.89"], "nearest_atoms_of_the_slab": ["N 0.00 0.00 0.00", "Ta -1.47 1.48 -0.98", "Ta 1.45 -1.48 -0.98", "N -3.11 3.09 -1.04", "N 3.10 -3.14 -1.02", "Ta 1.42 1.43 -1.05", "Ta -1.43 -1.45 -1.07", "N 3.11 0.00 -0.99", "N -3.17 -0.04 -0.96", "N 0.04 3.10 -0.77", "N 0.00 -3.13 -0.80"]}}, "as_the_other_functionals_relaxed_it": {"rev-vdW-DF2": {"lattice_longer_by_percent": 0.4, "bond_from_its_I_to_Ta_ang": 2.93}}, "orbital_levels_from_the_vacuum_eV": {"about": "An empty level within 1.2 eV of the vacuum is left out.", "r²SCAN+rVV10": {"free_adsorbate": {"highest_filled": -6.93, "lowest_empty": -2.03}}}, "notes_on_the_results": {"doubts": ["In rev-vdW-DF2 an atom of the slab far from the adsorbate moved by 0.2 Å, so that value may depend on the size of the cell, and compare two forms of the slab."]}, "runs_below": "They are those on the slab with its adsorbate, and any that ran out of memory. The references' had like inputs, and are left out with their warnings. The first steps were stopped after six on purpose, which the DFT code can call a failure.", "run_times": ["run in the DFT code that needed more memory, 19 runs: 126 to 688 s each on 8 vCPUs (AMD EPYC, Intel Xeon).", "relaxations with a learned potential, and not DFT (101 atoms): 35 s on one shared H100.", "search for poses with the learned potential PET-MAD-S 1.6.0 and D3 (101 atoms): 1,120 s on 16 vCPUs (AMD EPYC).", "r²SCAN+rVV10 first steps from several poses in the DFT code, 4 runs (101 atoms): 966 to 2,543 s each on 16 vCPUs (AMD EPYC).", "r²SCAN+rVV10 relaxation, 4 runs (101 atoms): 531 to 739 s each on 16 vCPUs (AMD EPYC).", "r²SCAN+rVV10 forces at displaced structures, for vibrations, in the DFT code (101 atoms): 9,709 s on 16 vCPUs (AMD EPYC).", "r²SCAN+rVV10 single point, 3 runs (101 atoms): 562 to 1,276 s each on 16 vCPUs (AMD EPYC).", "rev-vdW-DF2 relaxation, 2 runs (101 atoms): 492 to 638 s each on 16 vCPUs (AMD EPYC).", "rev-vdW-DF2 single point, 2 runs (101 atoms): 141 to 146 s each on 16 vCPUs (AMD EPYC).", "vdW-DF2 relaxation, 2 runs (101 atoms): 695 to 712 s each on 16 vCPUs (AMD EPYC).", "vdW-DF2 single point, 2 runs (101 atoms): 207 to 238 s each on 16 vCPUs (AMD EPYC)."]}